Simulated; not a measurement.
{"title": "F• breaking the Si–Ge back bond of (*Ge)₂SiF₂, from the Si side, on Si₀.₅Ge₀.₅(100)-(2×1), with one F on each dimer atom (after 1 F₂), at site 4", "sort": "a radical's attack on a back bond", "process": "chemical etching, by neutral molecules or atoms in a vacuum, with no ions, light or solvent", "equation": "(*Ge)₂SiF₂ + F(g) → (*Ge)SiF₃ + *Ge•", "notation": "A star marks an atom that is bound to the rest of the solid, a dot a dangling bond, and (g) one molecule or atom in the gas.", "surface": "Si₀.₅Ge₀.₅(100)-(2×1), with one F on each dimer atom. It was made from the H-ended face, with F in place of each H. The surface had already been through (*Ge)₂(*GeF)SiF + F₂(g) → (*Ge)₂SiF₂ + *GeF₂. Each earlier step gave the lowest such product that a search found, whatever its barrier.", "molecules": ["F, fluorine atom"], "series": [{"series": "A radical breaks one of a surface atom's bonds (the surface: Si₀.₅Ge₀.₅(100)-(2×1), with one F on each dimer atom; the site: 4; the bond: to *Ge (a back bond); the atom's end groups: F₂; the atom's bonds to the solid: 2; the atom that the radical attacks: the reacting one; the earlier steps: 1 × F₂)", "what_changes": "the etchant", "here": "F"}, {"series": "A radical breaks one of a surface atom's bonds (the etchant: F; the atom's end groups: F₂; the atom's bonds to the solid: 2; the atom that the radical attacks: the reacting one; the earlier steps: 1 × F₂; the kind of bond: one to the solid)", "what_changes": "the surface and its site, and where an atom has unlike bonds the one that breaks", "here": "Si₀.₅Ge₀.₅(100)-(2×1), with one F on each dimer atom; site 4; (*Ge)₂SiF₂; bond to *Ge (a back bond)"}, {"series": "A radical breaks one of a surface atom's bonds (the etchant: F; the surface: Si₀.₅Ge₀.₅(100)-(2×1), with one F on each dimer atom; the site: 4; the atom's end groups at first: F; the atom that the radical attacks: the reacting one; the kind of bond: one to the solid; the earlier steps' gas: F₂)", "what_changes": "the number of earlier steps on that atom, and where an atom has unlike bonds the one that breaks", "here": "1, (*Ge)₂SiF₂, bond to *Ge (a back bond)"}, {"series": "A radical breaks one of a surface atom's bonds (the etchant: X; the surface: Si₀.₅Ge₀.₅(100)-(2×1), with one X on each dimer atom; the site: atom 53, (*Ge)₂SiX₂; the bond: to *Ge (a back bond); the atom's end groups: X₂; the atom's bonds to the solid: 2; the atom that the radical attacks: the reacting one; the earlier steps: 1 × X₂)", "what_changes": "the halogen X", "here": "F"}], "method": {"slab": "The slab was cut from the bulk crystal, with 7 atomic layers and an H-capped back. The lowest 2 layers and their H are held. For this record DFT relaxed all but the 32 held atoms of the slab's 82 (Ge₂₈Si₂₈H₁₆F₁₀), in a periodic cell of 11.07 by 11.07 Å at 90° (1.22 nm²) that is 25 Å high.", "dft": "Plane-wave PAW DFT, with a cutoff of 570 eV (around which the plane waves fade out), a 2×2 mesh of k-points shifted from Γ by 0.5 and 0.5 of a step, Gaussian smearing of 0.01 eV and a dipole correction. Each gas is one molecule in a box, at the same cutoff. Structures were converged on r²SCAN+rVV10's own forces, to 0.03 eV/Å unless a doubt says otherwise, by our optimiser, in which a learned potential only chooses the next point. Each energy is then a single point with a search for lower electronic states, magnetic ones included. The values in HSE06-D3(BJ), rev-vdW-DF2 and RPBE are such single points on r²SCAN+rVV10's structures, and not those methods' own minima or saddles. RPBE has no dispersion term, so can put a state that dispersion binds, as it does a large adsorbed molecule, far too high.", "search": "Paths were searched with the potential PET-MAD (PET-MAD-S 1.6, learned from r²SCAN without spin), with D3(BJ) added. From 2 choices of reacting atoms it relaxed 96 poses with the bonds half made, tried to climb from 2 of them to saddles, and drove the bonds from 10 other starts, and found 7 paths, repeats included. The lowest paths, if any, were then tried in DFT. A lower path, or another reaction altogether, may exist. Any barrier between the gas and the path's start wasn't searched for in DFT. Beside those counts, a second search from 23 new starts, with another learned potential, offered DFT no further path. Paths that begin after some other reaction were refused. That was so for 4 of the first search's tries, so another reaction may come first. The lowest product was also sought by a second search, from new starts. Products with no other broken bond were also sought from every side of the bond. The searches for paths gave DFT none of this step. In a further try DFT led the etchant to the bond along 5 open lines, which PET-MAD had helped to choose. On a line, one of the etchant's atoms was held near points 0.2 Å apart while the rest relaxed roughly, and was then let go. Saddles were sought freely from the humps of any line that ended as asked. Of 5 starts, 5 gave the step's new bonds with no other change, and none took the etchant to another atom or bond. The path that is given came from that try.", "zero_point_terms": "They are harmonic, from the vibrations of 9 atoms at and around the reacting bonds, with all the others held.", "warnings": "The optimiser's points go through the program's interface for dynamics, which can warn of a trajectory's energy whenever the search jumps to an unrelated structure. A real change of electronic state at a given structure shows against its single point, and is then listed as a doubt."}, "known_errors": ["For five abstractions of H from silanes and germane by H or Br atoms in the gas, whose measured activation energies are 0.03 to 0.22 eV, r²SCAN+rVV10 and HSE06-D3(BJ) gave no barrier, and CCSD(T) on r²SCAN+rVV10's paths was 67% too low, so all missed our mark. The highest step of one atom's removal didn't predict the measured activation energies of eight whole etches of Si and SiO₂, and missed our mark. Three of those, all by halogens or their atoms, had a stage for which no path to a stable product was found, and the other five were off by 0.8 eV on average (about 80%).", "In a random 44 steps with a whole barrier, a harder search from another seed moved that by a mean 0.04 eV (3%), and lowered no highest saddle by over 0.05 eV, but in two it found only a barrier 0.3 or 0.5 eV (5 or 48%) higher. Of eight with a partial or stray path, it lowered one by 1.05 eV (75% of those barriers' mean). Of 11 with no barrier, it gave a saddle in one. ", "Energies are electronic ones, extrapolated to no smearing, with no zero-point, thermal or entropy terms and no spin–orbit coupling. They hold for this slab and coverage, and the slab's size wasn't varied for this case.", "A surface that earlier steps prepared may not be in its lowest form. "], "doubts": ["Semilocal DFT spreads an unpaired electron too widely, which usually lowers a radical's barriers, and can remove them.", "The alloy is one random arrangement, with each layer half Ge and every dimer Si–Ge, whereas Ge gathers at a real face.", "Some of these results are doubtful; see the notes after them."], "reacting_bonds": {"mechanism_searched": "The radical binds to the reacting Si atom, and the bond parts. An attack on the bond's other atom is another step.", "site_and_mechanism": "directly", "bonds_to_form": ["Si53–F83"], "bonds_to_break": ["Si53–Ge45"]}, "outcome": "No barrier was found along this path. DFT followed it to the reacted state. It starts 0.24 eV below the reactants apart, with the gas's nearest atom 3.1 Å from one of the surface's. The etchant was led in along one line, and was let go 2.2 Å from the atom at which it was aimed. From any point to a later one the energy rose by no more than 0.01 eV. A free etchant may well be drawn to another atom first.", "values": [{"quantity": "barrier from the path's start to its end", "definition": "No saddle was found, in r²SCAN+rVV10. The other methods didn't test that.", "eV": {"r²SCAN+rVV10": 0.0}}, {"quantity": "reaction energy", "definition": "The energy of the path's end less that of the reactants apart. It's negative where the step releases energy. The product is the minimum in which this path ends, and may not be the lowest.", "eV": {"r²SCAN+rVV10": -4.18, "HSE06-D3(BJ)": -3.9, "rev-vdW-DF2": -4.45, "RPBE": -4.01}, "agreement": "The slab's 3 methods with dispersion agree on the sign, and span 0.55 eV, or 13% of r²SCAN+rVV10's value. RPBE, without dispersion, has the same sign as r²SCAN+rVV10.", "zero_point_term_to_add_eV": {"r²SCAN+rVV10": 0.06}}], "notes": ["A separate search over sites and conformers found no product of this equation alone that lies more than 0.05 eV below this path's."], "states": {"about": "All of these are r²SCAN+rVV10's, unless a key names another method. An atom's number is its place in the cell, and a bonded neighbour is any atom within about 1.3 times the sum of the covalent radii, which at a saddle can be a mere contact. Energies count from the surface before the step, with any arriving gas far away. Bader's charges are left out where their basins were doubtful, and on a slab with covalent bonds between like atoms, where their signs can mislead. Löwdin's are on another scale, and are too positive by the electrons that their orbitals miss, as their mean shows. Atoms' moments are Hirshfeld's. A slab's gap and edges are those of the whole thin slab at its k-points, surface states and underside included, so they aren't the material's own. Those points omit Γ, so they can overstate even the slab's gap, and serve only to compare states. The dipole is the whole cell's, and is positive where its positive end is on top.", "in_order": [{"state": "the surface before the step", "is": "a minimum", "lengths_Å": {"Si53–Ge45": 2.37}, "bonded_neighbours_Å": {"Ge45": "Si53 2.37, Si37 2.40, Si40 2.41, Ge52 2.45", "Si53": "F81 1.58, F77 1.59, Ge46 2.37, Ge45 2.37"}, "loewdin_charges_e": {"Ge45": -0.18, "Si53": 1.31, "mean of all atoms": 0.04}, "gap_eV": {"r²SCAN+rVV10": 1.4, "HSE06-D3(BJ)": 1.83}, "band_edges_from_the_vacuum_eV": {"r²SCAN+rVV10": {"highest_filled": -7.02, "lowest_empty": -5.62}, "HSE06-D3(BJ)": {"highest_filled": -7.37, "lowest_empty": -5.55}}, "dipole_e_Å": -1.41}, {"state": "the arriving gas", "is": "an atom of F", "bonded_neighbours_Å": {"F83": "none"}, "loewdin_charges_e": {"F83": 0.0, "mean of all atoms": 0.0}, "moments_muB": {"molecule": 1.0, "F83": 1.0}}, {"state": "the path's start", "is": "no minimum, but the outer end of the line along which the etchant was led", "energy_eV": -0.24, "lengths_Å": {"Si53–F83": 3.71, "Si53–Ge45": 2.37}}, {"state": "the path's end", "is": "a minimum", "energy_eV": -4.18, "lengths_Å": {"Si53–F83": 1.58, "Si53–Ge45": 3.54}, "bonded_neighbours_Å": {"Ge45": "Si37 2.39, Si40 2.43, Ge52 2.45", "Si53": "F81 1.56, F83 1.58, F77 1.58, Ge46 2.38", "F83": "Si53 1.58"}, "loewdin_charges_e": {"Ge45": -0.04, "Si53": 1.73, "F83": -0.45, "mean of all atoms": 0.04}, "moments_muB": {"cell": 1.0, "Ge45": 0.42}, "gap_eV": {"r²SCAN+rVV10": 0.34, "HSE06-D3(BJ)": 0.67}, "dipole_e_Å": -1.4}]}, "structures": {"about": "Positions in Å of the reacting groups and the atoms that hold them, with the vacuum along +z. The minima and saddles are r²SCAN+rVV10's. The slab is periodic in its plane, so two bonded atoms may be printed a cell apart.", "the path's start": "Si37 8.31 5.56 12.41; Si40 11.09 2.74 12.52; Ge45 9.66 4.17 13.82; Ge46 12.42 6.97 13.94; Ge52 7.77 3.32 15.13; Si53 11.15 5.41 15.18; F77 12.16 4.33 15.75; F81 10.35 6.08 16.37; F83 13.20 5.92 18.24", "the path's end": "Si37 8.30 5.53 12.38; Si40 11.09 2.80 12.56; Ge45 9.75 4.34 13.87; Ge46 12.38 6.89 13.97; Ge52 7.85 3.42 15.12; Si53 12.25 5.66 16.01; F77 11.85 4.14 15.89; F81 11.40 6.32 17.14; F83 13.77 5.63 16.41"}, "notes_on_the_results": {"doubts": ["The single point of the path's end has a force of 0.28 eV/Å, where the run that made its structure had 0.02.", "The program warned of the electronic state or energy of the path's end (changed spin)."]}, "run_times": ["r²SCAN+rVV10 relaxation, with the learned potential PET-MAD choosing the steps, 12 runs (80 to 83 atoms): 41 to 2,728 s each on 16 vCPUs (AMD EPYC, Intel Xeon, Intel Xeon 6975P-C).", "r²SCAN+rVV10 single point, with a search for lower electronic states, 16 runs (80 to 83 atoms): 64 to 933 s each on 16 vCPUs (AMD EPYC, Intel Xeon).", "search for the lowest product with the learned potential PET-MAD and D3(BJ), 2 runs (82 to 83 atoms): 188 to 198 s each on 16 vCPUs (AMD EPYC, Intel Xeon).", "r²SCAN+rVV10 relaxation of a molecule in the DFT code, with the learned potential PET-MAD choosing the steps, 2 runs (1 to 2 atoms): 16 to 19 s each on 8 vCPUs (AMD EPYC).", "r²SCAN+rVV10 single point of a molecule in the DFT code, with a search for lower electronic states, 2 runs (1 to 2 atoms): 18 to 22 s each on 8 vCPUs (AMD EPYC).", "relaxations with the learned potential PET-MAD and D3(BJ) (82 atoms): 224 s on 8 vCPUs (AMD EPYC).", "search for the step's paths with the learned potential PET-MAD and D3(BJ), 2 runs (83 atoms): 374 to 481 s each on 16 vCPUs (AMD EPYC, Intel Xeon).", "starts for a second search with the learned potential PET-MAD and D3(BJ), 2 runs (83 atoms): 128 to 303 s each on 8 vCPUs (AMD EPYC, Intel Xeon).", "searches for saddles and their ends with a learned potential, and not DFT, 2 runs (83 atoms): 31 to 48 s each on one shared H100.", "r²SCAN+rVV10 search for saddles and their ends in the DFT code, with the learned potential PET-MAD choosing the steps, 2 runs (83 atoms): 4,008 to 6,951 s each on 16 vCPUs (AMD EPYC).", "rev-vdW-DF2 single point of a molecule in the DFT code, with a search for lower electronic states (1 atoms): 17 s on 8 vCPUs (AMD EPYC).", "RPBE single point of a molecule in the DFT code, with a search for lower electronic states (1 atoms): 8 s on 8 vCPUs (AMD EPYC).", "HSE06-D3(BJ) single point of a molecule in the DFT code, with a search for lower electronic states (1 atoms): 10 s on 8 vCPUs (AMD EPYC).", "rev-vdW-DF2 single point, with a search for lower electronic states, 4 runs (82 to 83 atoms): 87 to 245 s each on 16 vCPUs (AMD EPYC, Intel Xeon).", "RPBE single point, with a search for lower electronic states, 4 runs (82 to 83 atoms): 48 to 248 s each on 16 vCPUs (AMD EPYC).", "HSE06-D3(BJ) single point, with a search for lower electronic states, 4 runs (82 to 83 atoms): 1,531 to 2,462 s each on 16 vCPUs (AMD EPYC, Intel Xeon).", "r²SCAN+rVV10 force constants by finite differences in the DFT code, 6 runs (82 to 83 atoms): 950 to 3,671 s each on 16 vCPUs (AMD EPYC, Intel Xeon).", "r²SCAN+rVV10 force constants by finite differences in the DFT code (1 atoms): 24 s on 8 vCPUs (AMD EPYC).", "single points on a second search's paths with the learned potential PET-MAD and D3(BJ) (83 atoms): 45 s on 4 vCPUs (Intel Xeon).", "search for open lines to the bond with the learned potential PET-MAD and D3(BJ) (83 atoms): 528 s on 16 vCPUs (Intel Xeon).", "r²SCAN+rVV10 search for a direct attack in the DFT code, with the learned potential PET-MAD choosing the steps, 5 runs (83 atoms): 2,027 to 3,364 s each on 16 vCPUs (AMD EPYC, Intel Xeon).", "first guesses at the step's saddles with the learned potential PET-MAD and D3(BJ) (83 atoms): 168 s on 16 vCPUs (Intel Xeon).", "relaxations with a learned potential, and not DFT (83 atoms): 32 s on one shared H100.", "checks of the proposed structures with the learned potential PET-MAD and D3(BJ) (83 atoms): 13 s on 8 vCPUs (Intel Xeon).", "search for an intact product with the learned potential PET-MAD and D3(BJ) (83 atoms): 369 s on 16 vCPUs (AMD EPYC)."]}